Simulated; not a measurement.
{"material": "LaPd₃ on 3C-SiC(001)", "family": "contacts to silicon carbide", "design": {"semiconductor": "3C-SiC", "face": "(001)", "contact": "LaPd3"}, "name": "LaPd₃ on 3C-SiC(001)", "semiconductor": "3C-SiC", "semiconductor_face": "(001)", "contact": "LaPd3", "contact_structure": "relaxed from COD 1523422", "contact_space_group": "Pm-3m", "spin": "none, so any magnetic order is left out", "terminating_element": null, "segregated_element": null, "method": "Periodic cells of alternating semiconductor and contact, each with two interfaces and its own orientation of the contact, which takes the strain. The learned potential PET-MAD chose each cell's endings and arrangement. Our DFT code then relaxed all but the semiconductor's middle in r²SCAN (PAW, 480 eV). A barrier joins r²SCAN's Fermi level to the bulk's HSE06 band edges through the electrostatic potential in that middle, with spin–orbit coupling in the valence edge. It and the interface energy are means of the cell's two interfaces. The interface energy is against the bulk semiconductor and the strained contact, whose strain energy is the learned potential's, at the chemical potentials given, and against the pure element for any added atoms. A relaxation has settled once its forces are under 0.12 eV/Å and the next step promises under 0.03 eV, or once they are under 0.35 eV/Å and two steps have gained under 0.03 eV.", "check_against_measurements": {"summary": "This method failed its comparison with measurements on such contacts. Against 8 published barriers of cleanly laid or reacted contacts on bare 6H-SiC, it was 0.39 eV off (root mean square), and 0.18 eV too high on average. Seven more, on oxygen-covered 3C-SiC, were 0.71 eV too low. Over all 15, the difference between two contacts was 0.51 eV off, which is worse than the 0.41 eV of predicting none, and had the right sign in only 12 of 23 pairs that differ by 0.2 eV or more. Most compounds, and interface energies, are unchecked. The calculated gaps are 0.11 to 0.14 eV under the measured ones in Hara's thesis (Kyoto University). So these values are this method's, and aren't known to be a real contact's.", "properties": {}}, "notes": ["with one cell, the barrier is that of the arrangement found, and another search could give a different one", "every interface is clean and at 0 K; the search lets the outer 3 to 4 Å of each crystal mix, which for a reactive metal can take up most or all of the contact, as that may be only 11 Å thick", "the search is short and can miss the lowest arrangement, and the barriers have no image lowering or band bending", "the k-mesh is shifted to leave out the zone's centre, so states at a band's very edge aren't sampled; a negative barrier means that the Fermi level lies in the band, and its size is rough", "VASP supplied the band edges' small steps from the k-mesh to the true extrema, and the spin–orbit shift"], "electron_barrier_eV": 0.82, "hole_barrier_eV": 1.4, "hse06_band_gap_eV": 2.22, "interface_energy_J_per_m2": 1.04, "values_are": "means over the cells", "cells_without_a_result": 0, "barrier_standard_error_eV": 0.27, "barrier_standard_error_is": "from the 0.27 eV by which such a contact's cells usually scatter", "chemical_potentials_against_the_elements_eV": {"Si": -0.36, "C": -0.36, "La": -1.66, "Pd": -0.55}, "cells": [{"contact_face": "(100)", "contact_strains_percent": [3.6, 3.6], "area_angstrom2": 37.9, "formula": "C36La6Pd22Si40", "electron_barrier_eV": 0.82, "hole_barrier_eV": 1.4, "interface_energy_J_per_m2": 1.04, "k_mesh": [4, 4, 1], "largest_force_eV_per_angstrom": 0.039, "relaxation_settled": true, "thickest_mixed_layer_angstrom": 0.0, "contact_atoms": 28, "contact_atoms_over_3.6_angstrom_from_the_semiconductors": 20, "structure_from_the_learned_potential": {"lattice_angstrom": [[6.157, 0.0, 0.0], [0.0, 6.157, 0.0], [3.07, -0.017, 35.497]], "species": ["La", "La", "Pd", "Pd", "Pd", "Pd", "Pd", "Pd", "Si", "Si", "Si", "Si", "C", "C", "C", "C", "Si", "Si", "Si", "Si", "C", "C", "C", "C", "Si", "Si", "Si", "Si", "C", "C", "C", "C", "Si", "Si", "Si", "Si", "C", "C", "C", "C", "Si", "Si", "Si", "Si", "C", "C", "C", "C", "Si", "Si", "Si", "Si", "C", "C", "C", "C", "Si", "Si", "Si", "Si", "C", "C", "C", "C", "Si", "Si", "Si", "Si", "C", "C", "C", "C", "Si", "Si", "Si", "Si", "C", "C", "C", "C", "Si", "Si", "Si", "Si", "Pd", "Pd", "Pd", "Pd", "Pd", "Pd", "La", "La", "Pd", "Pd", "Pd", "Pd", "La", "La", "Pd", "Pd", "Pd", "Pd", "Pd", "Pd"], "cartesian_positions_angstrom": [[4.62, 3.088, -14.247], [1.542, 0.01, -14.242], [1.544, 3.086, -14.261], [4.623, 0.007, -14.26], [0.002, 4.63, -12.137], [3.081, 1.554, -12.137], [3.08, 4.63, -12.134], [0.001, 1.554, -12.134], [4.619, 4.641, -10.365], [1.54, 1.563, -10.365], [1.539, 4.604, -10.364], [4.618, 1.526, -10.364], [4.617, 3.083, -9.272], [1.538, 0.005, -9.272], [4.618, 6.162, -9.252], [1.539, 3.083, -9.251], [3.081, 3.083, -8.171], [6.154, 3.082, -8.171], [0.002, 0.004, -8.171], [3.076, 0.004, -8.173], [3.078, 4.622, -7.085], [0.001, 1.543, -7.083], [3.078, 1.542, -7.085], [6.156, 4.621, -7.084], [1.539, 4.619, -5.99], [4.617, 4.62, -5.99], [1.54, 1.542, -5.99], [4.617, 1.541, -5.991], [1.539, 0.001, -4.902], [1.539, 3.081, -4.901], [4.618, 0.002, -4.901], [4.618, 3.08, -4.902], [3.079, 3.079, -3.81], [3.079, 0.0, -3.81], [6.157, 3.079, -3.81], [6.157, 0.0, -3.81], [3.079, 4.618, -2.721], [3.079, 1.539, -2.721], [6.157, 4.618, -2.721], [6.157, 1.539, -2.721], [4.618, 1.539, -1.633], [4.618, 4.618, -1.633], [1.539, 1.539, -1.633], [1.539, 4.618, -1.633], [4.618, 3.079, -0.544], [4.618, 0.0, -0.544], [1.539, 3.079, -0.544], [1.539, 0.0, -0.544], [0.0, 0.0, 0.544], [0.0, 3.079, 0.544], [3.079, 0.0, 0.544], [3.079, 3.079, 0.544], [0.0, 1.539, 1.633], [0.0, 4.618, 1.633], [3.079, 1.539, 1.633], [3.079, 4.618, 1.633], [1.539, 4.618, 2.721], [1.539, 1.539, 2.721], [4.618, 4.618, 2.721], [4.618, 1.539, 2.721], [1.539, 0.0, 3.81], [1.539, 3.079, 3.81], [4.618, 0.0, 3.81], [4.618, 3.079, 3.81], [3.079, 3.076, 4.899], [3.078, -0.002, 4.899], [6.157, 3.076, 4.899], [6.158, -0.002, 4.899], [0.001, 4.615, 5.993], [6.158, 1.537, 5.993], [3.079, 1.537, 5.992], [3.079, 4.615, 5.992], [4.618, 1.532, 7.079], [4.619, 4.617, 7.079], [1.541, 1.538, 7.079], [1.54, 4.611, 7.079], [1.539, -0.004, 8.159], [4.618, 3.075, 8.158], [4.619, 6.153, 8.18], [1.54, 3.075, 8.179], [3.061, 6.15, 9.27], [6.139, 3.071, 9.27], [0.02, 6.152, 9.273], [3.099, 3.074, 9.272], [6.15, 4.608, 11.038], [3.072, 1.53, 11.038], [3.076, 4.611, 11.04], [6.155, 1.533, 11.04], [4.615, 3.073, 13.166], [1.537, 6.152, 13.166], [4.612, 6.15, 13.152], [1.534, 3.072, 13.153], [6.152, 1.534, 15.157], [3.074, 4.612, 15.157], [6.154, 4.615, 15.158], [3.075, 1.537, 15.158], [4.611, -0.006, 17.202], [1.532, 3.072, 17.203], [1.535, -0.005, 17.202], [4.614, 3.073, 17.202], [6.153, 1.53, 19.242], [3.076, 4.61, 19.242], [6.152, 4.615, 19.244], [3.075, 1.535, 19.244]]}, "structure_relaxed_in_r2scan": {"lattice_angstrom": [[6.157, 0.0, 0.0], [0.0, 6.157, 0.0], [3.072, -0.014, 35.507]], "species": ["La", "La", "Pd", "Pd", "Pd", "Pd", "Pd", "Pd", "Si", "Si", "Si", "Si", "C", "C", "C", "C", "Si", "Si", "Si", "Si", "C", "C", "C", "C", "Si", "Si", "Si", "Si", "C", "C", "C", "C", "Si", "Si", "Si", "Si", "C", "C", "C", "C", "Si", "Si", "Si", "Si", "C", "C", "C", "C", "Si", "Si", "Si", "Si", "C", "C", "C", "C", "Si", "Si", "Si", "Si", "C", "C", "C", "C", "Si", "Si", "Si", "Si", "C", "C", "C", "C", "Si", "Si", "Si", "Si", "C", "C", "C", "C", "Si", "Si", "Si", "Si", "Pd", "Pd", "Pd", "Pd", "Pd", "Pd", "La", "La", "Pd", "Pd", "Pd", "Pd", "La", "La", "Pd", "Pd", "Pd", "Pd", "Pd", "Pd"], "cartesian_positions_angstrom": [[4.62, 3.086, -14.251], [1.541, 0.007, -14.248], [1.541, 3.086, -14.305], [4.619, 0.007, -14.305], [0.0, 4.624, -12.167], [3.078, 1.548, -12.166], [3.08, 4.624, -12.167], [0.001, 1.547, -12.168], [4.618, 4.633, -10.373], [1.539, 1.554, -10.373], [1.54, 4.605, -10.373], [4.618, 1.526, -10.374], [4.618, 3.08, -9.27], [1.54, 0.001, -9.27], [4.618, 6.158, -9.253], [1.539, 3.08, -9.253], [3.081, 3.079, -8.173], [6.155, 3.079, -8.172], [0.003, 0.001, -8.172], [3.076, 0.001, -8.172], [3.079, 4.618, -7.083], [0.0, 1.54, -7.082], [3.078, 1.54, -7.082], [6.157, 4.619, -7.082], [1.54, 4.618, -5.993], [4.618, 4.619, -5.993], [1.54, 1.541, -5.992], [4.618, 1.539, -5.993], [1.539, 0.0, -4.901], [1.539, 3.079, -4.9], [4.618, 0.0, -4.9], [4.618, 3.079, -4.901], [3.079, 3.079, -3.81], [3.079, 0.0, -3.81], [6.157, 3.079, -3.81], [6.157, 0.0, -3.81], [3.079, 4.618, -2.721], [3.079, 1.539, -2.721], [6.157, 4.618, -2.721], [6.157, 1.539, -2.721], [4.618, 1.539, -1.633], [4.618, 4.618, -1.633], [1.539, 1.539, -1.633], [1.539, 4.618, -1.633], [4.618, 3.079, -0.544], [4.618, 0.0, -0.544], [1.539, 3.079, -0.544], [1.539, 0.0, -0.544], [0.0, 0.0, 0.544], [0.0, 3.079, 0.544], [3.079, 0.0, 0.544], [3.079, 3.079, 0.544], [0.0, 1.539, 1.633], [0.0, 4.618, 1.633], [3.079, 1.539, 1.633], [3.079, 4.618, 1.633], [1.539, 4.618, 2.721], [1.539, 1.539, 2.721], [4.618, 4.618, 2.721], [4.618, 1.539, 2.721], [1.539, 0.0, 3.81], [1.539, 3.079, 3.81], [4.618, 0.0, 3.81], [4.618, 3.079, 3.81], [3.079, 3.078, 4.902], [3.078, -0.001, 4.902], [6.156, 3.078, 4.902], [6.158, -0.001, 4.902], [0.0, 4.617, 5.99], [6.157, 1.538, 5.99], [3.079, 1.538, 5.991], [3.079, 4.617, 5.991], [4.618, 1.535, 7.08], [4.618, 4.619, 7.08], [1.539, 1.54, 7.08], [1.539, 4.614, 7.08], [1.54, -0.002, 8.16], [4.618, 3.077, 8.161], [4.618, 6.155, 8.178], [1.54, 3.076, 8.178], [3.065, 6.155, 9.28], [6.143, 3.076, 9.28], [0.014, 6.155, 9.281], [3.093, 3.077, 9.281], [6.154, 4.615, 11.074], [3.075, 1.536, 11.074], [3.075, 4.616, 11.074], [6.154, 1.537, 11.074], [4.614, 3.075, 13.21], [1.536, 6.153, 13.21], [4.614, 6.153, 13.156], [1.536, 3.075, 13.156], [6.153, 1.535, 15.17], [3.074, 4.613, 15.17], [6.153, 4.613, 15.169], [3.074, 1.535, 15.169], [4.613, -0.005, 17.206], [1.535, 3.073, 17.206], [1.534, -0.005, 17.205], [4.613, 3.073, 17.206], [6.152, 1.533, 19.242], [3.074, 4.612, 19.242], [6.152, 4.612, 19.242], [3.074, 1.533, 19.242]]}}], "notes_on_the_results": {"notes": ["the chemical potentials given are in the middle of the range that the two crystals allow; the search could add or remove atoms at those, as if from a reservoir, and the interface energy includes what that gained; had the two crystals been their only source, with pure elements left over, the same cells would give about 1.8 J/m², or less if those elements reacted in turn"]}, "run_times": ["structure search with the learned potential PET-MAD (104 atoms): 604 s on 16 vCPUs (AMD EPYC).", "r²SCAN relaxation in our DFT code (104 atoms): 51 s on 16 vCPUs (AMD EPYC).", "r²SCAN single point in our DFT code (104 atoms): 106 s on 16 vCPUs (AMD EPYC)."]}